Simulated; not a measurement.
{"formula": "Tl2Ca3F8", "space_group": "C2/m", "property": "band gap", "method": {"name": "HSE06, without phonons or spin–orbit coupling, but for the values that name the coupling", "program": "dft", "known_error": "In our tests on ten halides of Tl or Pb, HSE06 without spin–orbit coupling missed the measured gap by 0.3 eV on average, either way."}, "notes": ["HSE06's band edges were sought on its k-mesh, at points where the ground state's bands lie at or near their edges, and where its own levels pointed to a narrower gap. So a place that symmetry doesn't fix is usually taken from those bands, and is only rough.", "The change that spin–orbit coupling makes to the gap is from HSE06 made self-consistent with it.", "In our tests on five halides of Tl or Pb, HSE06's gap with the coupling was 0.4 to 1.0 eV narrower than the measured one.", "Coordinates of k are in the reciprocal axes of the conventional cell."], "values": {"band_gap_eV": 5.82, "gap_type": "indirect", "valence_top_at": "near k = (0.44, 0, 0.24)", "conduction_bottom_at": "zone-boundary point k = (0.5, 0.5, −0.5)", "least_direct_gap_eV": 5.98, "least_direct_gap_at": "zone-boundary point k = (1, 0, 0)", "band_gap_with_spin_orbit_eV": 5.64, "least_direct_gap_with_spin_orbit_eV": 5.77}, "structure": {"cell": {"a": 12.747, "b": 7.035, "c": 6.015, "beta": 110.82}, "sites": [["Tl", "4i", 0.2878, 0, 0.8427], ["Ca", "2a", 0, 0, 0], ["Ca", "4h", 0, 0.2572, 0.5], ["F", "4i", 0.0877, 0, 0.402], ["F", "4i", 0.3982, 0, 0.5466], ["F", "8j", 0.0975, 0.2217, 0.8892]], "relaxed_in": "r²SCAN+rVV10", "starting_structure": "a calculated one from the Alexandria database"}, "ground_state": {"method": "r²SCAN+rVV10", "program": "dft", "energy_above_hull_meV_per_atom": 128, "band_gap_eV": 5.0, "band_gap_with_spin_orbit_eV": 4.8, "magnetic_order": "none"}, "run_times": {"this_property": ["HSE06 single point with band energies, 2 runs (13 atoms, 24 k-points): 15 s (bands at 2 k-points) and 16 s (bands at 6 k-points) on 16 vCPUs (Intel Xeon).", "HSE06+SOC single point with band energies (13 atoms, 24 k-points, bands at 2 k-points): 2.1 min on 16 vCPUs (Intel Xeon).", "Together these used 42 vCPU-minutes."]}}